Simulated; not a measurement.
{"step": "SiH3F* → SiH3* + F*", "face": "Mo₅Si₃(110)", "about": "Part of a network of reactions for the thermal atomic layer deposition of Mo5Si3 on itself. The slab was cut from the crystal at rev-vdW-DF2's lattice (a = 9.661, c = 4.905 Å), and is 6.8 Å thick, with its lowest 39% of atoms held and Si outermost. In rev-vdW-DF2 it had the lowest surface energy of 18 endings of 3 low-index faces that aren't polar, each in its smallest cell, at chemical potentials midway between those of the film's equilibria with its two neighbouring solids. In rev-vdW-DF2's tests of this slab with Cl, CO and an adatom, a finer k-mesh than the energies' moved an energy of adsorption by up to 0.01 eV (0.7%), a wider cell (where the site was the same) by 0.010 eV (0.5%), and more held layers by 0.11 eV (5.8%), where the percentages are of those energies' mean size.", "method": "Plane-wave PAW DFT in our DFT code. rev-vdW-DF2 made the structures and vibrations, from starts that learned potentials proposed, and r²SCAN+rVV10, optB88-vdW and RPBE are single points on those structures. optB88-vdW is close kin to rev-vdW-DF2, so their agreement shows little, and RPBE has no dispersion, so it binds large fragments too weakly. A star marks what is adsorbed. Each fragment is alone in its cell on a clean face, where a film that grows is crowded and rough. Energies are electronic, with no zero-point energy unless they say so. The slab is Mo30Si24, with its lowest 21 atoms held, in a cell of 1.01 nm² by 25 Å, with a dipole correction. Its k-mesh is 2×2 shifted for structures and 3×3 for energies, which are extrapolated from a Gaussian smearing of 0.2 eV. Each energy had a search for lower electronic states. rev-vdW-DF2's also tested for a magnet, and the other methods have spin only where it found one. Wavenumbers are with the slab held still, so by the reduced mass the stretch of a bond to one of its atoms is too low, by up to about half where that atom is much the lighter. Reactants and products are each at their lowest found, and apart, from runs that aren't among those timed here. For a metal complex that any cycle doses, a whole silane, H2, O2, O3 and N2O, that is only among the forms in which it lands from the gas. Free molecules and solids were relaxed in rev-vdW-DF2 too, in cells and meshes of their own, and each method has one cutoff for them and the slab. Atoms count as bonded within 1.22 times the sum of their covalent radii plus 0.1 Å, and hollows of different stacking aren't told apart.", "search": "The learned potential PET-MAD began 18 scans and 40 guesses with the bonds half made, and refined the lowest, which it also tried at 24 other places. Another learned potential climbed from 32 copies of the lowest tops. DFT tried 3 of the lowest paths, and a lower one may exist. Moves between sites and conformers are taken to be faster than the step. One calculator jumped between all these structures, which is the likely cause of any warning on its trajectory's energy.", "known_errors": ["Against 15 barriers of small molecules on Ru, Rh, Ir and NiAl, derived from measurements (three are those of functionals that match molecular beams, one of them RPBE), the mean absolute error was 0.41 eV (46% of the mean size) in rev-vdW-DF2, 0.50 (55%) in r²SCAN+rVV10, 0.35 (39%) in optB88-vdW and 0.16 (18%) in RPBE. On average rev-vdW-DF2 put the 7 from the gas 0.56 eV (77%) too low, the 5 splittings on the surface 0.29 eV (31%) too low and the 3 recombinations 0.28 eV (22%) too high. In rev-vdW-DF2, 29 differences between them of over 0.2 eV (0.87 on average) were 58% off, and 86% had the right sign. So rev-vdW-DF2 missed our pass mark (0.2 eV and 25%, with differences under 50% off and 85% right in sign). RPBE met it. Trends between faces are barely tested. No measured case had a halogen, a precursor or a large ligand, or was on Mo or a silicide.", "A random 162 steps were searched again on PET-MAD alone, about three times as hard and from another seed. In rev-vdW-DF2 its top was over 0.1 eV lower (about 14% of a typical barrier) in 24, and that much higher in 11. Only 10 of the lower ones were converged saddles that lead to the products, and those were at most 0.5 eV lower.", "As a test of the program alone, VASP made r²SCAN+rVV10 single points on the same structures for 1099 steps of smaller fragments without spin. Its barriers differed from our DFT code's by a mean 0.004 eV (0.6% of their mean size), and by at most 0.03."], "outcome": "The top is a saddle that was converged on DFT's forces, with a negative curvature along its mode. DFT relaxations from its two sides gave the structures before and after it. Those could stop at 0.05 eV/Å, so either may be a shelf and no true minimum.", "top_above_the_reactants_eV": {"rev-vdW-DF2": 1.23, "r²SCAN+rVV10": 1.32, "optB88-vdW": 1.26, "RPBE": 1.37, "range": "0.14 eV, 11% of their mean size (0.09 eV without RPBE)"}, "top_above_the_free_molecule_eV": {"rev-vdW-DF2": -0.02, "r²SCAN+rVV10": -0.09, "optB88-vdW": 0.13, "RPBE": 0.74, "range": "0.83 eV, 339% of their mean size (0.22 eV without RPBE)", "signs": "differ"}, "reaction_energy_eV": {"rev-vdW-DF2": -0.12, "r²SCAN+rVV10": -0.07, "optB88-vdW": -0.18, "RPBE": -0.14, "range": "0.11 eV, 86% of their mean size (0.11 eV without RPBE)", "signs": "agree"}, "rates": {"about": "By transition-state theory, at kT/h over the highest in free energy of the top and the two sides, with no tunnelling, diffusion or count of equivalent paths. Where two fragments meet, a constant is per site, and is to be multiplied by both coverages. The adsorbate's atoms vibrate harmonically on a rigid slab, with imaginary modes and those under 50 cm⁻¹ raised to that, which understates the entropy of what is loosely bound.", "°C": [200, 300, 400], "forward": {"rev-vdW-DF2_zero_point_change_to_the_top_eV": -0.07, "rev-vdW-DF2_prefactor_over_the_top_at_300_°C_per_s": "3.8e+12", "log10_rate_constant_per_s": {"rev-vdW-DF2": [0.2, 2.4, 3.9], "r²SCAN+rVV10": [-0.8, 1.6, 3.2], "optB88-vdW": [-0.2, 2.1, 3.7], "RPBE": [-1.4, 1.1, 2.9], "range": [1.6, 1.3, 1.0], "range_without_RPBE": [1.0, 0.8, 0.7]}}, "backward": {"rev-vdW-DF2_zero_point_change_to_the_top_eV": -0.06, "rev-vdW-DF2_prefactor_over_the_top_at_300_°C_per_s": "3.6e+12", "log10_rate_constant_per_s": {"rev-vdW-DF2": [-1.1, 1.3, 3.0], "r²SCAN+rVV10": [-1.6, 0.9, 2.6], "optB88-vdW": [-2.2, 0.4, 2.2], "RPBE": [-2.9, -0.2, 1.7], "range": [1.8, 1.5, 1.3], "range_without_RPBE": [1.1, 0.9, 0.8]}}, "from_the_gas": {"about": "Of an ideal gas that is trapped at every collision, and then either leaves or takes this step, on 15 sites a nm².", "collisions_per_site_and_s_at_10_Pa": [11000.0, 10000.0, 9600.0], "log10_chance_per_collision": {"rev-vdW-DF2": [-3.4, -3.4, -3.3], "r²SCAN+rVV10": [-2.6, -2.8, -2.8], "optB88-vdW": [-5.0, -4.7, -4.5], "RPBE": [-11.5, -10.1, -9.1], "range": [8.9, 7.3, 6.3], "range_without_RPBE": [2.4, 1.9, 1.7]}}}, "in_rev-vdW-DF2": {"apart": {"SiH3F*": "Si to 2 Mo; H to 1 Mo (×2)", "F*": "F to 1 Si", "SiH3*": "Si to 2 Mo; H to 1 Mo"}, "along_the_path": {"before": {"eV_against_the_top_on_the_structures_mesh": -1.17, "parting_F1–Si2_Å": 1.62, "bonded": "Si to 2 Mo; H to 1 Mo (×2)"}, "top": {"eV_against_the_top_on_the_structures_mesh": 0.0, "parting_F1–Si2_Å": 2.41, "bonded": "F to 1 Si; Si to 2 Mo; H to 1 Mo (×2)"}, "after": {"eV_against_the_top_on_the_structures_mesh": -0.39, "parting_F1–Si2_Å": 3.45, "bonded": "F to 1 Si; Si to 2 Mo and 1 Si; H to 1 Mo (×2)"}}, "at_the_top": {"bonds_to_the_slab_Å": {"F1–Si(s)": [1.73], "Si2–Mo(s)": [2.39, 2.41], "H3–Mo(s)": [1.79], "H4–Mo(s)": [1.79]}, "own_bonds_Å": {"Si2–H3": 1.75, "Si2–H4": 1.72, "Si2–H5": 1.49}, "bader_charge_e": -0.97, "bader_charges_e": {"F1": -0.89, "Si2": 1.36, "H3": -0.4, "H4": -0.44, "H5": -0.61}, "work_function_eV": {"clean": 4.92, "with_it": 4.62}, "d_band_centre_of_the_bonded_atoms_when_clean_eV": -0.32, "largest_move_of_a_slab_atom_Å": 0.2, "wavenumbers_cm-1": "150i 63 160 167 359 413 489 523 561 669 833 962 1604 1608 2166", "structure_Å": "F1 0.00 0.00 0.96; Si2 1.75 -1.65 1.05; H3 0.19 -2.41 0.81; H4 2.44 -0.09 0.85; H5 1.82 -1.73 2.54; Si(s) -0.16 0.14 -0.76; Mo(s) 2.76 -0.57 -0.85; Mo(s) 0.76 -2.71 -0.85"}}, "doubts": ["Some of these results are doubtful; see the notes after them."], "notes_on_the_results": {"doubts": ["On PET-MAD the molecule broke as it landed in 19 of 40 tries, so it probably also has a faster way to split than this one."]}, "run_times": ["a search for a fragment's poses with the learned potential PET-MAD (59 atoms): 238 s on 16 vCPUs (Intel Xeon).", "a search for a step's saddles with the learned potential PET-MAD (59 atoms): 898 s on 16 vCPUs (AMD EPYC).", "rev-vdW-DF2 search for a saddle and its ends in our DFT code, with the learned potential PET-MAD choosing the steps, 2 runs (59 atoms): 333 to 676 s each on 16 vCPUs (AMD EPYC, Intel Xeon).", "rev-vdW-DF2 relaxation of a slab in our DFT code (54 atoms): 20 s on 16 vCPUs (AMD EPYC).", "rev-vdW-DF2 single point on a slab in our DFT code, with a search for lower electronic states, 3 runs (54 to 59 atoms): 17 to 142 s each on 16 vCPUs (AMD EPYC, Intel Xeon).", "r²SCAN+rVV10 single point on a slab in our DFT code, with a search for lower electronic states, 2 runs (54 to 59 atoms): 51 to 286 s each on 16 vCPUs (AMD EPYC, Intel Xeon).", "optB88-vdW single point on a slab in our DFT code, with a search for lower electronic states, 2 runs (54 to 59 atoms): 41 to 44 s each on 16 vCPUs (AMD EPYC, Intel Xeon).", "RPBE single point on a slab in our DFT code, with a search for lower electronic states, 2 runs (54 to 59 atoms): 41 to 46 s each on 16 vCPUs (Intel Xeon).", "searches for saddles and their ends with a learned potential, and not DFT (59 atoms): 23 s on one shared H100.", "rev-vdW-DF2 force constants of an adsorbate by finite differences in our DFT code (59 atoms): 349 s on 16 vCPUs (AMD EPYC)."]}